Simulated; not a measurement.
{"material": "amorphous InGaZnO₄", "defect": "Nb in place of Ga", "method": "These results are calculated by density functional theory, in the hybrid HSE06 unless a key names another functional. The film is modelled by 6 periodic cells, with no surface, which were chosen from 8 for a low energy and a wide gap. First the learned potential PET-MAD-S 1.6 quenched them from the melt at about 60 K/ps, with springs to keep hot anions from pairing. r²SCAN then aged each by keeping whichever of over 100 local disturbances lowered it, and r²SCAN+rVV10 relaxed it to zero stress. Plain r²SCAN then relaxed its atoms once more. Each site is a random Ga atom of a cell. The film only relaxes about the defect, and isn't melted or annealed with it, so an impurity that was there during growth may be bonded otherwise. Our plane-wave PAW DFT code relaxed each charge at fixed volume and spin, first in r²SCAN (500 eV) from distorted starts and from the neighbouring charges' structures, and then in HSE06 (450 eV) from the best of those, at the k-point (¼, ¼, ¼), with Γ too for the band edges. Spin–orbit coupling and zero-point motion are left out. Charged cells have Kumagai and Oba's correction, and vertical levels that of Gake et al., both in our own code, with the film's dielectric constants from perturbation theory in r²SCAN, at Γ in one to three of its cells.", "known_error": "In our tests, mostly on vacancies, H and main-group guests in oxides and nitrides, a site's thermodynamic level in HSE06 moved by 0.05 eV in VASP at the same structures (root mean square), by 0.2 in a cell four times as large, and by 0.2 with 60% more starts, which moved a mean of six sites by 0.1. Most hardly moved, and a few by 1 eV or more. Those starts moved HSE06's vertical levels by 0.4 eV, and formation energies in both HSE06 and r²SCAN by 0.2, apart from two sites in Si₃N₄. Where we compared them, HSE06's gaps of such cells lay from about 1.5 eV under measured ones (SiO₂ and AlN) to about 1 over (Nb₂O₅), so whether a level near an edge is in a real film's gap isn't settled.", "check_against_measurements": "In HSE06, eleven vertical levels in amorphous oxides were 0.9 eV from measured absorption, photoemission and detrapping energies (root mean square), which misses our bar of 0.6, though an absorption also has the attraction that these leave out. The error in a change was 1.2 eV, against 2.1 for predicting none. HSE06's thermodynamic levels in two silicate glasses failed against redox potentials in melts: under 80% of pairs were in order, and changes were worse than predicting none. A melt compensates each charge and these cells don't, and the errors follow the defect's charge, by about 1 eV for each unit.", "definitions": "A level is the Fermi level at which two relaxed charges are equal in energy, whatever barrier lies between them. A vertical level keeps the atoms of its first charge, and has no attraction between electron and hole. Each method's edges are its own highest filled and lowest empty levels of the same cell with nothing added. They can be tail states, and they and the film's own traps can lie on the miscoordinated atoms that a fast quench leaves. U is the level at which a charge gains an electron less that at which it loses one. It is given only at sites where every carrier is on or beside the defect, and the spin on the Nb changes in both steps with no bond between anions made or broken, so its mean needn't be the difference of the mean levels. A carrier counts as spread if under about half of it lies in a sphere of 15 atoms' volume. So small a cell can't hold a shallow, hydrogen-like state. A state with no unpaired electron is spin-restricted. Each method has its own state of each charge, which is the lowest that it found, except that one with a spread carrier has to be 0.7 eV lower to count, and one with a carrier trapped elsewhere 0.5 eV. Charges that weren't tried can be lower, as the film itself can trap further carriers. A bond is any contact within 0.45 Å of the covalent radii's sum that no third atom bridges at over 80°. Formation energies have the Fermi level at the method's own valence edge, and exchange atoms with bcc Nb and α-Ga. They leave out what the glass itself gained, where undoing the defect shows a gain. If the Nb held all the change, its formal valence would be the charge plus 3. An atom's spin or share is that in its Voronoi cell.", "charges_tried": ["+2", "+1", "0", "−1"], "site": "3 of 6", "place_angstrom": [0.13, 7.38, 0.63], "bonds_of_the_Ga_that_was_there_in_r2scan": "O at 1.82, O at 1.86, O at 1.87, O at 1.88 Å", "the_host_cells_atoms_by_number_of_bonds_in_r2scan": {"Ga": {"4": 9, "5": 6}, "In": {"5": 5, "6": 10}, "O": {"3": 24, "4": 36}, "Zn": {"4": 10, "5": 5}}, "structure_before_relaxing_made_from_the_r2scan_host": {"lattice_angstrom": [[11.193, -0.262, -0.136], [-0.263, 10.803, -0.078], [-0.131, -0.079, 10.673]], "positions_angstrom": {"Ga1": [2.57, 9.74, 6.59], "Ga2": [3.86, 1.04, 4.49], "Ga3": [5.54, 6.13, 0.78], "Ga4": [6.96, 1.76, 7.5], "Ga5": [9.32, 9.32, 11.38], "Ga6": [7.17, 3.53, 2.09], "Ga7": [4.3, 9.15, 3.38], "Ga8": [9.48, 0.46, 6.67], "Ga9": [1.56, 3.1, 3.45], "Ga10": [9.74, 8.74, 3.86], "Ga11": [3.21, 8.13, 0.65], "Ga12": [6.94, 7.1, 3.56], "Ga13": [5.36, 2.3, 10.32], "Ga14": [8.97, 8.47, 6.85], "In15": [2.09, 1.77, 6.79], "In16": [7.76, 2.2, 4.61], "In17": [4.68, 3.79, 7.03], "In18": [1.55, 6.71, 3.29], "In19": [4.29, 6.9, 5.77], "In20": [10.52, 3.91, 1.05], "In21": [4.56, 4.21, 3.6], "In22": [0.8, 10.43, 9.0], "In23": [10.08, 5.67, 8.34], "In24": [3.47, 1.12, 1.37], "In25": [7.38, 5.16, 6.05], "In26": [1.71, 4.87, 6.41], "In27": [4.36, 10.01, 8.98], "In28": [6.05, 9.75, 5.97], "In29": [10.47, 2.58, 8.89], "O30": [6.67, 5.79, 10.16], "O31": [5.87, 8.57, 9.52], "O32": [6.16, 5.68, 4.44], "O33": [0.9, 1.2, 2.87], "O34": [2.98, 0.22, 8.07], "O35": [9.38, 7.53, 10.98], "O36": [10.04, 7.03, 6.79], "O37": [8.85, 4.21, 4.88], "O38": [2.71, 8.86, 9.72], "O39": [5.22, -0.16, 4.45], "O40": [5.42, 5.82, 7.2], "O41": [2.51, 4.77, 2.8], "O42": [8.6, 4.72, 1.95], "O43": [3.66, 4.84, 5.39], "O44": [9.15, 9.92, 8.02], "O45": [8.77, 7.16, 3.83], "O46": [5.62, 4.69, 1.85], "O47": [3.22, 7.77, 4.12], "O48": [0.42, 6.83, 9.6], "O49": [-0.2, 3.56, 3.12], "O50": [3.35, 2.34, 3.22], "O51": [8.77, 1.85, 7.92], "O52": [-0.13, 6.12, 1.99], "O53": [9.45, 4.27, 9.84], "O54": [0.45, 5.91, 4.91], "O55": [8.03, 5.49, 7.95], "O56": [7.86, 10.2, 0.2], "O57": [9.86, 1.55, 5.19], "O58": [4.2, 8.91, 6.79], "O59": [9.37, 9.59, 5.44], "O60": [5.9, 2.95, 8.68], "O61": [3.92, 3.08, 0.32], "O62": [7.15, 2.77, 0.35], "O63": [11.04, 4.04, 7.35], "O64": [5.83, 8.32, 4.36], "O65": [7.58, 0.6, 5.98], "O66": [0.3, 1.29, 7.91], "O67": [6.65, 3.17, 6.26], "O68": [9.58, 9.92, 2.47], "O69": [3.78, 6.37, 0.36], "O70": [10.19, 1.86, 0.18], "O71": [6.25, 0.13, 8.1], "O72": [2.97, 10.47, 2.74], "O73": [1.63, 8.0, 1.54], "O74": [8.46, 1.89, 2.61], "O75": [1.28, 3.08, 5.32], "O76": [-0.26, 9.97, 10.75], "O77": [1.03, 9.05, 7.35], "O78": [1.89, 1.07, 10.51], "O79": [2.33, 6.77, 6.89], "O80": [4.07, 2.02, 6.03], "O81": [2.71, 3.54, 7.93], "O82": [0.37, 8.59, 4.12], "O83": [4.63, 8.82, 1.57], "O84": [7.16, 8.22, 7.02], "O85": [6.14, 2.79, 3.45], "O86": [6.78, 7.31, 1.72], "O87": [5.08, 0.62, 0.07], "O88": [1.14, 3.99, 0.0], "O89": [2.34, 0.1, 5.33], "Zn90": [9.83, 5.36, 3.58], "Zn91": [2.28, 2.82, 9.67], "Zn92": [7.39, 9.79, 8.87], "Zn93": [10.49, 3.36, 5.53], "Zn94": [0.44, 1.03, 1.0], "Zn95": [2.74, 4.76, 0.84], "Zn96": [8.29, 6.26, 0.84], "Zn97": [6.44, 6.92, 8.48], "Zn98": [6.34, 9.05, 0.74], "Zn99": [7.48, 4.16, 9.4], "Zn100": [1.2, 10.24, 3.52], "Zn101": [8.39, 1.27, 0.77], "Zn102": [10.22, 1.29, 3.25], "Zn103": [0.48, 7.66, 5.94], "Zn104": [1.86, 7.53, 8.55], "Nb105": [0.13, 7.38, 0.63]}}, "gap_in_hse06_ev": 2.7, "gap_in_r2scan_ev": 1.5, "levels": [{"charges": "+2/+1", "above_valence_edge_in_hse06_ev": 2.84, "below_conduction_edge_in_hse06_ev": -0.14, "notes_on_hse06": ["Here it lies above the conduction edge, so charge +1 is at best metastable."]}, {"charges": "+1/0", "above_valence_edge_in_hse06_ev": null, "below_conduction_edge_in_hse06_ev": null, "notes_on_hse06": ["Here there is no value, as a carrier is spread over the cell at charge 0."]}, {"charges": "0/−1", "above_valence_edge_in_hse06_ev": null, "below_conduction_edge_in_hse06_ev": null, "notes_on_hse06": ["Here there is no value, as a carrier is spread over the cell at charge 0 and −1."]}], "vertical_levels": [{"from_charge": "+1", "to_charge": "+2", "above_valence_edge_in_hse06_ev": 1.87, "below_conduction_edge_in_hse06_ev": 0.83}], "states_in_hse06": [{"charge": "+2", "unpaired_electrons": 0, "lowest_of_the_charges_tried_at_fermi_levels": "throughout the gap", "formation_energy_in_r2scan_ev": -4.62, "correction_included_in_hse06_ev": 0.88, "bonds_of_the_added_Nb": "O at 1.82, O at 1.84, O at 1.92, O at 1.96, O at 2.13 Å", "unpaired_electrons_tried_in_either_method": [0], "starts": {"HSE06": 1, "r²SCAN": 7}, "largest_force_ev_per_angstrom": 0.026, "relaxed_positions_of_atoms_that_moved_over_0.15_angstrom": {"Ga8": [9.35, 0.38, 6.6], "Ga11": [3.36, 8.14, 0.65], "In23": [10.04, 5.56, 8.23], "O52": [-0.07, 6.28, 1.7], "O66": [0.46, 1.35, 8.07], "O76": [-0.17, 9.67, 10.8], "Zn104": [2.01, 7.56, 8.47], "Nb105": [0.19, 7.66, 0.51]}}, {"charge": "+1", "unpaired_electrons": 1, "carriers": "on or beside the defect", "correction_included_in_hse06_ev": 0.29, "bonds_of_the_added_Nb": "O at 1.84, O at 1.98, O at 1.99, O at 2.00, O at 2.19 Å", "atoms_with_most_spin": [{"atom": "Nb105", "spin": 0.72}], "unpaired_electrons_tried_in_either_method": [1], "starts": {"HSE06": 3, "r²SCAN": 8}, "largest_force_ev_per_angstrom": 0.022, "relaxed_positions_of_atoms_that_moved_over_0.15_angstrom": {"Ga8": [9.34, 0.4, 6.59], "In23": [10.05, 5.56, 8.22], "O35": [9.24, 7.61, 10.97], "O52": [-0.09, 6.28, 1.84], "O66": [0.47, 1.35, 8.08], "O76": [-0.21, 9.73, 10.79], "Zn104": [2.0, 7.56, 8.49], "Nb105": [0.16, 7.65, 0.43]}}, {"charge": "0", "unpaired_electrons": 0, "carriers": "some spread over the cell", "bonds_of_the_added_Nb": "O at 1.83, O at 1.84, O at 1.93, O at 1.96, O at 2.13 Å", "other_minima": [{"uncorrected_energy_over_this_in_hse06_ev": 0.09, "unpaired_electrons": 2}], "unpaired_electrons_tried_in_either_method": [0, 2], "starts": {"HSE06": 6, "r²SCAN": 11}, "largest_force_ev_per_angstrom": 0.009, "relaxed_positions_of_atoms_that_moved_over_0.15_angstrom": {"Ga5": [9.25, 9.42, 11.47], "Ga11": [3.37, 8.14, 0.64], "In23": [10.04, 5.56, 8.24], "O32": [6.09, 5.83, 4.49], "O52": [-0.09, 6.3, 1.74], "O64": [6.04, 8.55, 4.2], "O76": [-0.17, 9.69, 10.9], "Nb105": [0.17, 7.67, 0.54]}}, {"charge": "−1", "unpaired_electrons": 1, "carriers": "some spread over the cell", "bonds_of_the_added_Nb": "O at 1.84, O at 1.99, O at 2.00, O at 2.01, O at 2.18 Å", "atoms_with_most_spin": [{"atom": "Nb105", "spin": 0.76}], "other_minima": [{"uncorrected_energy_over_this_in_hse06_ev": 0.6, "unpaired_electrons": 3}], "unpaired_electrons_tried_in_either_method": [1, 3], "starts": {"HSE06": 5, "r²SCAN": 12}, "largest_force_ev_per_angstrom": 0.027, "relaxed_positions_of_atoms_that_moved_over_0.15_angstrom": {"In23": [10.05, 5.57, 8.22], "O35": [9.23, 7.61, 10.99], "O52": [-0.1, 6.3, 1.88], "O66": [0.22, 1.22, 7.79], "O73": [1.77, 7.99, 1.6], "O76": [-0.22, 9.73, 10.85], "Nb105": [0.16, 7.66, 0.46]}}]}